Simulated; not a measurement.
{"formula": "Li2HPO3·H2O", "space_group": "P2_1/c", "property": "point defect", "of": {"defect": "interstitial H"}, "method": {"name": "r²SCAN+rVV10 supercell at one k-point, searched from several starting structures in PBEsol, corrected for its size, and set against HSE06's band edges", "program": "VASP 6.6.1, with our DFT code for the band edges and the permittivity, and pydefect 0.10.1 for the correction", "known_error": "Hydrogen's levels were 0.07 eV from measured ones on average in eight semiconductors, though in wide gaps it came out deep where a shallow state is also seen; formation energies were 0.5 eV off for Schottky and Frenkel pairs, nearly all in halides, and a like calculation of neutral oxygen vacancies was 0.8 eV off."}, "notes": ["Charges from +1 to −1 were calculated, in a supercell of 160 atoms whose images lie 10.0 Å apart. There, at one mean-value k-point, away from Γ, VASP relaxed eleven defect structures with PBEsol, and then, with r²SCAN+rVV10, the best at each charge that the defect held. A relaxation stops, often at its first step in the second functional, once it is predicted to gain under 4 meV more in the first or 8 meV in the second, and that gain is counted. One that runs out of steps may have up to 50 meV left. The size correction (after Kumagai and Oba) uses a static permittivity of 4.0 to 5.9 by axis.", "Only its likeliest places were calculated, so a lower one may have been missed. Only the nearest neighbours are listed, so longer bonds may be left out. HSE06 often makes so wide a gap too narrow, by a few tenths of an eV or, in the widest, by over 2 eV, so levels may lie further from one edge or both than is given, and one just inside the true gap may be missed. The edges' error also passes into the formation energies of charged states, and of those with a shallow or localised carrier.", "The remaining notes are on the crystal's structure and ground state.", "The gap in r²SCAN+rVV10 is typically 20 to 30% too narrow, by our tests."], "values": {"host_band_gap_eV": 7.91, "stable_charges": [1, -1], "transition_levels": [{"charges": "+1/-1", "above_valence_band_eV": 4.38, "below_conduction_band_eV": 3.53}], "formation_energy_with_fermi_level_at_valence_band_top_eV": {"+1": -3.06, "0": 2.1, "-1": 5.7}, "formation_energy_with_fermi_level_in_mid_gap_eV": 0.89, "growth_for_these_energies": {"chemical_potentials_from_elements_at_0_K_eV": {"H": 0.0}, "in_equilibrium_with": ["the phases into which the crystal would decompose, in its place"]}}, "structure": {"cell": {"a": 4.985, "b": 8.975, "c": 16.646, "beta": 93.41}, "sites": [["Li", "4e", 0.1771, 0.1478, 0.0468], ["Li", "4e", 0.1887, 0.6796, 0.6114], ["Li", "4e", 0.3047, 0.6686, 0.9461], ["Li", "4e", 0.3069, 0.1569, 0.4399], ["H", "4e", 0.0755, 0.7358, 0.2511], ["H", "4e", 0.2271, 0.0111, 0.8078], ["H", "4e", 0.2271, 0.0632, 0.288], ["H", "4e", 0.3062, 0.0225, 0.6818], ["H", "4e", 0.2884, 0.0802, 0.1984], ["H", "4e", 0.3886, 0.7341, 0.2426], ["P", "4e", 0.2002, 0.0113, 0.602], ["P", "4e", 0.3023, 0.0019, 0.8905], ["O", "4e", 0.1054, 0.5066, 0.8952], ["O", "4e", 0.18, 0.6394, 0.4222], ["O", "4e", 0.185, 0.1425, 0.9276], ["O", "4e", 0.2238, 0.7112, 0.7281], ["O", "4e", 0.2623, 0.1378, 0.2473], ["O", "4e", 0.3021, 0.1481, 0.5581], ["O", "4e", 0.3106, 0.6331, 0.0671], ["O", "4e", 0.3907, 0.0002, 0.1028]], "relaxed_in": "r²SCAN+rVV10", "starting_structure": "a calculated one from the Materials Project"}, "ground_state": {"method": "r²SCAN+rVV10", "program": "our DFT code", "energy_above_hull_meV_per_atom": 18, "magnetic_order": "none"}, "notes_on_the_results": {"notes": ["Aligned by the mean electrostatic potential, HSE06's valence-band top lies 0.72 eV below r²SCAN+rVV10's, and its conduction-band bottom 0.39 eV above r²SCAN+rVV10's, whose gap is 6.81 eV with the supercell's settings. Unless it is said below, a deep level stays put while those edges move, so its depth changes by that edge's shift.", "The level (+1/−1) takes more than one electron at once (negative U), and there the charge 0 lies 0.78 eV higher.", "At a charge of +1, it has 1 O at 0.99 Å, and one Li atom has moved 0.8 Å away from it. At a charge of −1, it has 1 H at 0.76 Å, and 2 H atoms have moved 0.9 to 1.1 Å off their sites.", "By these energies the crystal can't form from H₂ and O₂ at 1000 K and 1 bar (−0.71 eV for H and −1.10 eV for O), so, of the growths that its competing phases allow, the one that needs the least of those gases is taken, whether or not it is the best. These energies put the crystal 17 meV per atom above its competing phases of other formulas, which is within the functional's error, so it is taken as level with them, which narrows the chemical potentials' range or fixes them. From H₂ gas at 1000 K and 1 bar, whatever else that would form, H⁺ costs −2.36 eV with the Fermi level at the valence-band top.", "In r²SCAN+rVV10 the lowest state at a charge of −1 came from the proton's own structure, and lies 0.86 eV below the best from the other starting structures.", "Steam and hydrogen's other gaseous compounds are counted only as solids at 0 K, so in a crystal that hydrogen reduces easily the true formation energy is higher. With the Fermi level less than 3.06 eV above the valence-band top, or less than 2.21 eV below the conduction-band bottom, its energy is below zero, so it would form until it had pushed the Fermi level back."]}, "run_times": {"this_property": ["Our DFT code, r²SCAN single point, 2 runs (80 atoms): 9 s (16 k-points) and 26 s (60 k-points) on 16 vCPUs (AMD EPYC).", "Our DFT code, r²SCAN single point with band energies, 3 runs (80 atoms): from 11 s (16 k-points, bands at 5 k-points) to 33 s (16 k-points, bands at 44 k-points) on 16 vCPUs (AMD EPYC), summing to 57 s.", "Our DFT code, HSE06 single point with band energies (80 atoms, 8 k-points, bands at 2 k-points): 3.5 min on 32 vCPUs (AMD EPYC).", "Our DFT code, r²SCAN DFPT Γ-point phonons, permittivity and Born charges with their ground state (80 atoms, 16 k-points, further k-points of its own for the field's response): 4.7 min on 16 vCPUs (AMD EPYC).", "pydefect, finite-size charge corrections, 14 runs: 2 to 4 s each on 4 vCPUs, summing to 38 s.", "Its runs, timed or not, include those on the perfect crystal, and any on an element, but not those behind its hull of competing phases."]}}